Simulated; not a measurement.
{"material": "amorphous Si₀.₉Al₀.₁O₁.₆₇N₀.₁₉ on 4H-SiC", "family": "amorphous insulators on GaN and silicon carbide", "design": {"channel": "4H-SiC", "host": "Si", "guest": "Al", "share": 0.1, "nitrogen": 0.1}, "what": "one cell of amorphous Si₀.₉Al₀.₁O₁.₆₇N₀.₁₉", "formula": "Al4N8O68Si37", "method": "Quenched from the melt with the learned potential PET-MAD, which also gave the vibrations, and relaxed with its cell in r²SCAN (our DFT code). The gap with vibrations is from one snapshot, so its difference from the gap at rest is noisy. A gap is at Γ. It passes over one filled level for every 20 anions, and up to as many empty ones that are spread over fewer than ten atoms. The optical permittivity is from r²SCAN in VASP.", "check_against_measurements": {"summary": "Barriers for holes were compared with 18 photoemission values from three groups, mostly of simple oxides on GaN. A change of insulator within one group's values was 0.63 eV off, against 1.03 eV for predicting no change, but among the metal oxides alone it was hardly better than predicting no change. Barriers for electrons failed the same check (1.6 eV off, no better than no change), and oxynitrides, the interface's own dipole and the other properties are unchecked.", "properties": {"barrier for holes": {"bar": "missed, with an error in a change of 0.63 eV, where 0.5 was allowed and predicting no change gives 1.03", "least_change_taken_as_resolved": "0.65 eV"}}, "failed": {"barrier for electrons": "an error in a change of 1.63 eV, against a bar of 0.50 and 1.60 for predicting no change"}}, "known_limit": "Against 12 measured cases on GaN and SiC, ten of this method's conduction edges were within about 0.8 eV, as often high as low. MgO's was about 3 eV too low, and that of an oxide of Al and Ti 1.5 eV too high. So a change in the barrier for electrons between insulators was no better than predicting none.", "caveats": ["By our own rule, a cell is partly crystallised if its cations' strongest Bragg peak is over half a perfect crystal's. Glassy ones have 0.15 to 0.4 of it, and some lie between.", "The hybrid's gaps of these glasses can miss those of real films by about 2 eV either way. Silica's is 9.9 eV against a measured 8.9 (Afanas'ev and Stesmans, 2000), and MgO's barriers on GaN are 2.3 eV for holes and 0.1 for electrons, against a measured 1.2 and 2.8 (Supardan and colleagues, 2019)."], "quench_ps": 13.8, "partly_crystallised": false, "density_g_cm3": 2.352, "optical_permittivity_zz": 2.29, "gap_ev": {"r2scan": 5.313, "hse06": 6.32, "dielectric_dependent_pbe0": 8.895, "dielectric_dependent_pbe0_with_vibrations": 8.642}, "cations": {"Al": {"anions_around": 4.25, "median_bond_angstrom": 1.755}, "Si": {"anions_around": 3.946, "median_bond_angstrom": 1.629}}, "largest_force_left_ev_angstrom": 0.026, "structure_from_learned_potential": {"lattice_angstrom": [[11.867, 0.0, 0.0], [0.0, 11.867, 0.0], [0.0, 0.0, 11.867]], "sites_fractional": [["O", 0.3515, 0.4784, 0.0248], ["O", 0.0074, 0.6063, 0.899], ["O", 0.6485, 0.345, 0.5144], ["O", 0.3772, 0.4145, 0.3576], ["Si", 0.013, 0.0324, 0.3245], ["O", 0.4867, 0.2157, 0.3536], ["O", 0.5645, 0.0912, 0.788], ["Si", 0.1853, 0.8671, 0.2661], ["Si", 0.808, 0.4302, 0.028], ["Si", 0.1273, 0.6995, 0.6105], ["O", 0.0593, 0.204, 0.9914], ["Si", 0.8092, 0.8726, 0.8293], ["Si", 0.1066, 0.6205, 0.2124], ["O", 0.2278, 0.9346, 0.1523], ["Si", 0.0468, 0.5046, 0.9794], ["O", 0.8611, 0.7551, 0.1742], ["Si", 0.7033, 0.2877, 0.6281], ["Si", 0.5681, 0.4607, 0.7442], ["Si", 0.9389, 0.637, 0.7857], ["Si", 0.9425, 0.7948, 0.276], ["O", 0.7498, 0.5284, 0.5784], ["O", 0.7243, 0.9435, 0.7452], ["O", 0.1116, 0.4073, 0.9041], ["O", 0.6198, 0.7203, 0.9123], ["Si", 0.0407, 0.9485, 0.8779], ["Si", 0.7235, 0.6313, 0.8696], ["O", 0.772, 0.5497, 0.9653], ["N", 0.0818, 0.7654, 0.2371], ["O", 0.6399, 0.8661, 0.1212], ["O", 0.4022, 0.2995, 0.173], ["O", 0.4468, 0.6774, 0.7704], ["Al", 0.0522, 0.5334, 0.4381], ["O", 0.201, 0.3715, 0.226], ["O", 0.2424, 0.5848, 0.276], ["Si", 0.5731, 0.915, 0.5], ["N", 0.1363, 0.568, 0.0781], ["Si", 0.522, 0.7647, 0.8352], ["Si", 0.1748, 0.8694, 0.7588], ["N", 0.8226, 0.7252, 0.8175], ["O", 0.0934, 0.821, 0.8615], ["O", 0.4714, 0.4655, 0.8391], ["O", 0.1905, 0.098, 0.5932], ["O", 0.0226, 0.5536, 0.2916], ["O", 0.307, 0.1015, 0.4159], ["O", 0.2522, 0.2848, 0.0183], ["Si", 0.4793, 0.9982, 0.7399], ["O", 0.3292, 0.6849, 0.1089], ["O", 0.8854, 0.7519, 0.3994], ["O", 0.2353, 0.1523, 0.1854], ["O", 0.5299, 0.4972, 0.6184], ["N", 0.136, 0.9583, 0.3645], ["O", 0.5653, 0.463, 0.0455], ["Si", 0.4631, 0.4173, 0.9681], ["Si", 0.9936, 0.1098, 0.0669], ["O", 0.9243, 0.9402, 0.8091], ["O", 0.7064, 0.1505, 0.6348], ["Si", 0.466, 0.3339, 0.2895], ["N", 0.1418, 0.0045, 0.7902], ["O", 0.6278, 0.3375, 0.7339], ["O", 0.5734, 0.4085, 0.2594], ["O", 0.0239, 0.9911, 0.0043], ["Al", 0.7138, 0.7508, 0.1806], ["Si", 0.2481, 0.4461, 0.3322], ["O", 0.4628, 0.6594, 0.2912], ["Al", 0.3517, 0.1917, 0.9313], ["O", 0.2958, 0.7973, 0.305], ["O", 0.7581, 0.4365, 0.1533], ["O", 0.2692, 0.6308, 0.8981], ["N", 0.8994, 0.9372, 0.32], ["O", 0.8316, 0.3318, 0.6401], ["O", 0.1122, 0.6605, 0.4857], ["O", 0.5242, 0.9495, 0.6235], ["O", 0.8892, 0.5168, 0.7449], ["O", 0.6114, 0.5607, 0.4194], ["Si", 0.2693, 0.2793, 0.1549], ["Si", 0.1776, 0.0722, 0.4551], ["Si", 0.2243, 0.103, 0.7285], ["Si", 0.7933, 0.8587, 0.3959], ["N", 0.6525, 0.0965, 0.0359], ["O", 0.1683, 0.4422, 0.436], ["Si", 0.3095, 0.044, 0.1393], ["Si", 0.6318, 0.4875, 0.1643], ["O", 0.715, 0.9212, 0.4896], ["Si", 0.6323, 0.4841, 0.5245], ["O", 0.5335, 0.7885, 0.4819], ["Si", 0.307, 0.6825, 0.7803], ["O", 0.0527, 0.1302, 0.4193], ["O", 0.5187, 0.008, 0.4165], ["O", 0.8651, 0.1439, 0.0545], ["Si", 0.7553, 0.177, 0.9792], ["Si", 0.6981, 0.0811, 0.7533], ["O", 0.3471, 0.0684, 0.0113], ["Si", 0.344, 0.6857, 0.2461], ["O", 0.2347, 0.636, 0.6767], ["N", 0.2321, 0.2136, 0.8218], ["O", 0.7583, 0.3158, 0.9718], ["O", 0.1515, 0.8343, 0.629], ["O", 0.776, 0.1404, 0.8465], ["O", 0.9435, 0.4372, 0.0362], ["O", 0.4993, 0.8938, 0.8345], ["Si", 0.1502, 0.2775, 0.9216], ["O", 0.6898, 0.7889, 0.3252], ["O", 0.9597, 0.4797, 0.5321], ["O", 0.2977, 0.8191, 0.7868], ["Si", 0.2725, 0.5889, 0.0274], ["O", 0.6577, 0.5576, 0.78], ["Si", 0.6815, 0.9642, 0.0417], ["Al", 0.5751, 0.6937, 0.3783], ["O", 0.6466, 0.6212, 0.1801], ["O", 0.3555, 0.0512, 0.737], ["O", 0.0146, 0.6838, 0.6858], ["Si", 0.8625, 0.4641, 0.6202], ["O", 0.4134, 0.0374, 0.2286], ["O", 0.7668, 0.9014, 0.9558], ["O", 0.4607, 0.2841, 0.9489], ["O", 0.0178, 0.0921, 0.1996], ["Si", 0.4304, 0.09, 0.3542]]}, "structure_after_r2scan": {"lattice_angstrom": [[12.158, -0.007, 0.0], [-0.007, 11.598, -0.075], [0.0, -0.075, 11.753]], "sites_fractional": [["O", 0.3541, 0.4816, 0.0209], ["O", 0.0059, 0.6119, 0.9035], ["O", 0.6579, 0.3429, 0.5074], ["O", 0.3769, 0.4143, 0.36], ["Si", 0.0112, 0.0373, 0.3268], ["O", 0.4829, 0.2118, 0.3542], ["O", 0.5649, 0.0936, 0.7821], ["Si", 0.1805, 0.8646, 0.2692], ["Si", 0.8083, 0.4399, 0.0316], ["Si", 0.1294, 0.6955, 0.6103], ["O", 0.0608, 0.2064, 0.9926], ["Si", 0.8146, 0.8763, 0.8264], ["Si", 0.1065, 0.6155, 0.218], ["O", 0.223, 0.9262, 0.1514], ["Si", 0.0449, 0.5087, 0.9833], ["O", 0.8627, 0.7506, 0.1765], ["Si", 0.7061, 0.2829, 0.6224], ["Si", 0.5743, 0.459, 0.7407], ["Si", 0.9422, 0.6372, 0.7862], ["Si", 0.9403, 0.7925, 0.2819], ["O", 0.759, 0.528, 0.5769], ["O", 0.7238, 0.9406, 0.7458], ["O", 0.1076, 0.4105, 0.9055], ["O", 0.6253, 0.7283, 0.902], ["Si", 0.0404, 0.9514, 0.8729], ["Si", 0.728, 0.6357, 0.8665], ["O", 0.7721, 0.5629, 0.9723], ["N", 0.0773, 0.7617, 0.2444], ["O", 0.6468, 0.8646, 0.1139], ["O", 0.3964, 0.2945, 0.1735], ["O", 0.4437, 0.6782, 0.776], ["Al", 0.0548, 0.5223, 0.4411], ["O", 0.201, 0.3686, 0.2321], ["O", 0.24, 0.5828, 0.2814], ["Si", 0.5711, 0.909, 0.4999], ["N", 0.1384, 0.5669, 0.0806], ["Si", 0.5213, 0.769, 0.8353], ["Si", 0.1748, 0.8708, 0.7571], ["N", 0.8275, 0.7267, 0.813], ["O", 0.0923, 0.8212, 0.857], ["O", 0.4777, 0.4647, 0.8343], ["O", 0.1906, 0.1026, 0.5926], ["O", 0.0264, 0.541, 0.2937], ["O", 0.3039, 0.1024, 0.4155], ["O", 0.2495, 0.2873, 0.0209], ["Si", 0.4764, 0.0001, 0.7398], ["O", 0.3254, 0.687, 0.1144], ["O", 0.8785, 0.7506, 0.4036], ["O", 0.2306, 0.1469, 0.1868], ["O", 0.5432, 0.5006, 0.6136], ["N", 0.1319, 0.9616, 0.3648], ["O", 0.5637, 0.467, 0.0434], ["Si", 0.4634, 0.419, 0.9646], ["Si", 0.9919, 0.1122, 0.0656], ["O", 0.9268, 0.9451, 0.8018], ["O", 0.706, 0.143, 0.627], ["Si", 0.4619, 0.331, 0.289], ["N", 0.1426, 0.0087, 0.7894], ["O", 0.6297, 0.3322, 0.728], ["O", 0.5676, 0.4042, 0.2555], ["O", 0.0217, 0.9906, 0.0021], ["Al", 0.7191, 0.7513, 0.1785], ["Si", 0.2497, 0.4439, 0.339], ["O", 0.4547, 0.6519, 0.2966], ["Al", 0.3463, 0.1917, 0.9314], ["O", 0.2895, 0.7978, 0.3133], ["O", 0.7526, 0.4438, 0.1557], ["O", 0.2657, 0.6345, 0.8994], ["N", 0.9002, 0.9395, 0.3268], ["O", 0.8317, 0.3251, 0.6406], ["O", 0.1116, 0.6548, 0.4845], ["O", 0.5205, 0.9374, 0.6268], ["O", 0.8929, 0.5128, 0.7479], ["O", 0.626, 0.5583, 0.4109], ["Si", 0.2664, 0.2757, 0.1577], ["Si", 0.176, 0.077, 0.454], ["Si", 0.2252, 0.1073, 0.7277], ["Si", 0.7909, 0.8623, 0.3983], ["N", 0.6584, 0.102, 0.035], ["O", 0.173, 0.4356, 0.4445], ["Si", 0.3039, 0.0371, 0.1388], ["Si", 0.6265, 0.4885, 0.1653], ["O", 0.7099, 0.9228, 0.4925], ["Si", 0.6441, 0.4852, 0.5198], ["O", 0.5388, 0.7793, 0.474], ["Si", 0.3068, 0.684, 0.781], ["O", 0.0547, 0.1388, 0.4202], ["O", 0.5106, 0.0033, 0.4207], ["O", 0.868, 0.1498, 0.0475], ["Si", 0.7581, 0.1826, 0.9756], ["Si", 0.6952, 0.0801, 0.7495], ["O", 0.3408, 0.0655, 0.0107], ["Si", 0.34, 0.6852, 0.2527], ["O", 0.2365, 0.6341, 0.6759], ["N", 0.2321, 0.2198, 0.8219], ["O", 0.7618, 0.3245, 0.9696], ["O", 0.1522, 0.8339, 0.6259], ["O", 0.7724, 0.1451, 0.8407], ["O", 0.9409, 0.4464, 0.0427], ["O", 0.4917, 0.8994, 0.8409], ["Si", 0.15, 0.2803, 0.9231], ["O", 0.692, 0.7963, 0.3208], ["O", 0.9637, 0.4684, 0.5346], ["O", 0.2959, 0.8234, 0.7854], ["Si", 0.2713, 0.5903, 0.0287], ["O", 0.6659, 0.5517, 0.7819], ["Si", 0.6893, 0.9678, 0.0395], ["Al", 0.5797, 0.688, 0.362], ["O", 0.6375, 0.6267, 0.191], ["O", 0.3558, 0.0567, 0.7368], ["O", 0.0194, 0.6781, 0.6855], ["Si", 0.8661, 0.459, 0.6215], ["O", 0.4059, 0.0294, 0.2289], ["O", 0.7791, 0.9071, 0.9564], ["O", 0.4558, 0.2826, 0.9474], ["O", 0.0125, 0.0954, 0.2], ["Si", 0.4248, 0.0848, 0.3556]]}, "run_times": ["r²SCAN and HSE06 on the channel's crystal in our DFT code (8 atoms): 8 s on 16 vCPUs (Intel Xeon).", "melt, quench and vibrations of the glass with PET-MAD, 6 runs (117 atoms): 2,857 to 3,039 s each on 4 vCPUs (AMD EPYC).", "r²SCAN relaxation of the glass in our DFT code, 6 runs (117 atoms): 100 to 266 s each on 16 vCPUs (AMD EPYC, Intel Xeon).", "levels of the glass in our DFT code, once with HSE06 and twice with dielectric-dependent PBE0, 6 runs (117 atoms): 205 to 927 s each on 16 vCPUs (AMD EPYC, Intel Xeon).", "melt and quench of the insulator on the channel with PET-MAD, 10 runs (291 atoms): 1,005 to 1,940 s each on 16 vCPUs (AMD EPYC, Intel Xeon).", "r²SCAN relaxation of the stack in our DFT code, 10 runs (387 atoms): 140 to 249 s each on 16 vCPUs (AMD EPYC, Intel Xeon)."]}